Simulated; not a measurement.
{"formula": "Cs5AsSe4Cl2", "space_group": "Amm2", "property": "spin–orbit splittings at the band edges", "method": {"name": "r²SCAN with spin–orbit coupling", "program": "dft", "known_error": "In our tests on 11 semiconductors with no atom heavier than tellurium, r²SCAN's split-off energies were typically 5% under the measured ones (in Carrier and Wei, arXiv:cond-mat/0403409), while its gaps are usually too narrow, and its spin splittings have had only one test against measurement (Sakano et al., arXiv:1205.3005)."}, "notes": ["The bands, and so the gap, were made self-consistent with spin–orbit coupling, with no atom moved.", "Coordinates of k are in the reciprocal axes of the conventional cell.", "The remaining notes are on the crystal's structure and ground state.", "The gap in r²SCAN+rVV10 is typically 20 to 30% too narrow, by our tests."], "values": {"r²SCAN_gap_without_the_coupling_eV": 1.76, "r²SCAN_gap_with_the_coupling_eV": 1.74, "valence_top_at": "near k = (0.08, 1, 0)", "conduction_bottom_at": "near k = (0.37, 1, 0)", "valence_split_off_energy_eV": 0.19, "valence_spin_splitting_meV": 3, "valence_spin_splitting_coefficient_α_eV_Å": "under 0.05", "conduction_spin_splitting_meV": 1, "conduction_spin_splitting_coefficient_α_eV_Å": 0.06}, "structure": {"cell": {"a": 10.573, "b": 11.258, "c": 8.307}, "sites": [["Cs", "2a", 0, 0, 0], ["Cs", "8f", 0.2534, 0.1864, 0.4963], ["As", "2b", 0.5, 0, 0.0292], ["Se", "4c", 0.3198, 0, 0.8672], ["Se", "4e", 0.5, 0.1656, 0.1941], ["Cl", "4d", 0, 0.247, 0.2472]], "relaxed_in": "r²SCAN+rVV10", "starting_structure": "a calculated one from the Alexandria database"}, "ground_state": {"method": "r²SCAN+rVV10", "program": "dft", "energy_above_hull_meV_per_atom": 81, "magnetic_order": "none"}, "notes_on_the_results": {"notes": ["Without the coupling, the valence edge at the zone-boundary point k = (0, 1, 0) has three levels within 206 meV. With it, the second pair of levels there lies 140 meV lower than the first, and the third 304 meV lower. That fits one threefold level which the crystal field has split, with a split-off energy of 188 meV, though the levels' orbitals weren't examined.", "Without the coupling, the conduction edge isn't a threefold level that lies clear of the other bands, so it gets no split-off energy.", "Spins at the valence edge: the band's two branches lie 3.4 meV apart. The edge lies 0.050 Å⁻¹ from the zone-boundary point k = (0, 1, 0), where time reversal makes them meet, and under 1 meV higher than the band there. Near that point they have no splitting that is linear in k, or one with a coefficient under 0.05 eV Å. The fit gives about 0.049, which is too small to be resolved here.", "Spins at the conduction edge: the band's two branches lie within 1 meV of each other. Near the zone-boundary point k = (0.5, 1, 0) they part by 2αk, with a linear coefficient α of 0.06 eV Å along [0 1 0] and next to nothing across it. The spins keep mostly to one axis, along [1 0 0]. Their component along it makes up 99% of their squared length, with each direction of k weighted by its splitting squared. Rashba's pattern makes up 41% of the spins' squared length, with the same weights."]}, "run_times": {"this_property": ["r²SCAN single point, 2 runs (12 atoms): 16 s (24 k-points) and 44 s (96 k-points) on 4 vCPUs (Intel Xeon).", "r²SCAN single point with band energies (12 atoms, 24 k-points, bands at 43 k-points): 23 s on 16 vCPUs (Intel Xeon).", "r²SCAN single point with band energies (12 atoms, 24 k-points, bands at 15 k-points): 33 s on 4 vCPUs (Intel Xeon).", "r²SCAN+SOC single point with band energies (12 atoms, 24 k-points, with a search for the band edges over many further k-points): 74 s on 16 vCPUs (Intel Xeon).", "Together these used 32 vCPU-minutes."]}}